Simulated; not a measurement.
{"material": "amorphous P₀.₈Al₀.₂O₁.₆₇N₀.₄₂ on GaN", "family": "amorphous insulators on GaN and silicon carbide", "design": {"channel": "GaN", "host": "P", "guest": "Al", "share": 0.2, "nitrogen": 0.2}, "what": "band alignment of amorphous P₀.₈Al₀.₂O₁.₆₇N₀.₄₂ on GaN(0001)", "method": "The line-up is the mean of 10 stacks in r²SCAN, and the insulator's edges are the median of 6 vibrating cells in dielectric-dependent PBE0. All were quenched with the learned potential PET-MAD. The channel's edges are HSE06's, with spin–orbit coupling. The code is our DFT code, but for the channel's lattice and spin–orbit shift and the permittivity, which are VASP's. The interfaces are abrupt, with no interlayer. A stack has a gap if r²SCAN gives it over 0.3 eV at its one k-point. The others are averaged in, and the barriers are unsound if they are the majority. The optical permittivity is from r²SCAN in VASP.", "check_against_measurements": {"summary": "Barriers for holes were compared with 18 photoemission values from three groups, mostly of simple oxides on GaN. A change of insulator within one group's values was 0.63 eV off, against 1.03 eV for predicting no change, but among the metal oxides alone it was hardly better than predicting no change. Barriers for electrons failed the same check (1.6 eV off, no better than no change), and oxynitrides, the interface's own dipole and the other properties are unchecked.", "properties": {"barrier for holes": {"bar": "missed, with an error in a change of 0.63 eV, where 0.5 was allowed and predicting no change gives 1.03", "least_change_taken_as_resolved": "0.65 eV"}}, "failed": {"barrier for electrons": "an error in a change of 1.63 eV, against a bar of 0.50 and 1.60 for predicting no change"}}, "known_limit": "Against 12 measured cases on GaN and SiC, ten of this method's conduction edges were within about 0.8 eV, as often high as low. MgO's was about 3 eV too low, and that of an oxide of Al and Ti 1.5 eV too high. So a change in the barrier for electrons between insulators was no better than predicting none.", "caveats": ["By our own rule, a cell is partly crystallised if its cations' strongest Bragg peak is over half a perfect crystal's. Glassy ones have 0.15 to 0.4 of it, and some lie between.", "The hybrid's gaps of these glasses can miss those of real films by about 2 eV either way. Silica's is 9.9 eV against a measured 8.9 (Afanas'ev and Stesmans, 2000), and MgO's barriers on GaN are 2.3 eV for holes and 0.1 for electrons, against a measured 1.2 and 2.8 (Supardan and colleagues, 2019)."], "percent_of_stacks_with_a_gap": 10.0, "channel_gap_ev": 3.154, "values": {"electron_barrier_ev": null, "hole_barrier_ev": null, "insulator_gap_ev": 8.527, "density_g_cm3": 2.141, "optical_permittivity": 2.234}, "standard_errors_of_sampling": {"electron_barrier_ev": 0.263, "hole_barrier_ev": 0.277, "insulator_gap_ev": 0.099, "density_g_cm3": 0.017, "optical_permittivity": 0.021}, "partly_crystallised_but_counted_with_the_rest": {"stacks": "0 of 10", "cells_of_the_glass": "0 of 6"}, "definitions": "The barrier for holes is the channel's valence edge less the insulator's, and that for electrons is the insulator's conduction edge less the channel's. By our own rule, the glass's valence edge passes over one filled level for every 20 anions, which in oxides usually puts it 0.2 to 0.7 eV under the highest, and with nitrogen can put it further. Its conduction edge passes over up to as many empty levels that are spread over fewer than ten atoms.", "notes_on_the_results": {"why_null": "Most of this design's stacks have no gap, so charge can cross their interfaces and pin the line-up. The mean barriers are left null, as are those of each stack with no gap."}, "run_times": ["r²SCAN and HSE06 on the channel's crystal in our DFT code (4 atoms): 11 s on 16 vCPUs (Intel Xeon).", "melt, quench and vibrations of the glass with PET-MAD, 6 runs (108 atoms): 1,962 to 2,296 s each on 4 vCPUs (AMD EPYC).", "r²SCAN relaxation of the glass in our DFT code, 6 runs (108 atoms): 320 to 1,311 s each on 16 vCPUs (AMD EPYC, Intel Xeon).", "levels of the glass in our DFT code, once with HSE06 and twice with dielectric-dependent PBE0, 6 runs (108 atoms): 285 to 756 s each on 16 vCPUs (Intel Xeon).", "melt and quench of the insulator on the channel with PET-MAD, 10 runs (300 atoms): 749 to 3,875 s each on 16 vCPUs (AMD EPYC, Intel Xeon).", "r²SCAN relaxation of the stack in our DFT code, 10 runs (390 atoms): 839 to 1,822 s each on 16 vCPUs (Intel Xeon)."]}